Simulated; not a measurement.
{"formula": "Ba4GaO", "space_group": "Pmn2_1", "property": "magnetic moments under pressure", "method": {"name": "r²SCAN, from cells of slightly less and more volume with the shape and atoms relaxed, at 0 K", "program": "dft", "known_error": "In our tests of r²SCAN on three strongly magnetic metals, the net moment's fall with pressure was within 12% of the measured one in two of them, but three times too small in YFe₂, and in 29 crystals whose d ln m/d ln V was 1 or more, another meta-GGA found no magnetic order in half, and typically differed by a factor of two in the rest."}, "notes": ["The remaining notes are on the crystal's structure and ground state.", "r²SCAN can give a metal moments that are too large, or that the real one lacks, and can choose the wrong order."], "caution": "Some of these results are doubtful; see the notes after them.", "values": {"log_moment_slope_with_log_volume": null, "hydrostatic_bulk_modulus_GPa": null}, "structure": {"cell": {"a": 10.874, "b": 7.765, "c": 5.75}, "sites": [["Ba", "2a", 0, 0.1125, 0], ["Ba", "2a", 0, 0.7907, 0.4953], ["Ba", "4b", 0.1851, 0.3136, 0.4969], ["Ga", "2a", 0, 0.5296, 0.9952], ["O", "2a", 0, 0.114, 0.4832]], "relaxed_in": "r²SCAN", "starting_structure": "a calculated one from the Alexandria database"}, "ground_state": {"method": "r²SCAN", "program": "dft", "energy_above_hull_meV_per_atom": 39, "magnetic_order": "ferromagnetic", "kind_of_order_is_decided_in_this_method": false}, "notes_on_the_results": {"notes": ["Under pressure the cell's shape doesn't follow smoothly, so the numbers that follow may be far off, and don't count as results. With 2% less and more volume (steps of 0.02 in ln V), and the shape and atoms relaxed, in the same magnetic order, the pressure changes by +0.37 and −0.32 GPa, which is a bulk modulus of 17.2 GPa. Each 1% of volume changes a by 0.43%, b by 0.24% and c by 0.33%. The integral of the spin density's size, which is 0.23 μB per atom, changes by −0.05% when squeezed and by −0.09% when stretched, so d ln m/d ln V is −0.01. The net moment changes by 0.000 and −0.004 μB per formula unit.", "Its elastic constants didn't settle whether the structure is mechanically stable, and these results are for it with its symmetry kept.", "The remaining notes are on the crystal's structure and ground state.", "The magnetic order is undecided, since the lowest states are too close to rank with confidence."]}, "run_times": {"this_property": ["r²SCAN relaxation in a fixed cell, 8 runs (12 atoms, 200 k-points, spin-polarised): from 87 s (3 steps) to 3.4 min (7 steps) on 16 vCPUs (AMD EPYC), summing to 18 min."]}}